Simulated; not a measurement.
{"formula": "CaPbGeO5", "space_group": "C2/c", "property": "electric field gradients and quadrupole couplings", "method": {"name": "r²SCAN", "program": "dft", "known_error": "In our tests on 74 crystals, 83 quadrupole couplings of various elements lay typically 10% from the measured ones, and within 25% four times in five, though small ones can be far off."}, "notes": ["The gradients are for atoms at rest. Vzz is the tensor's principal value of largest size. A coupling is the size of eQVzz/h, for the isotope's tabulated quadrupole moment Q (Stone, IAEA, INDC(NDS)-0833, 2021). A site's number counts its element's sites in the structure's order.", "Spin–orbit coupling is left out, which can move the gradients at and beside Pb. In our tests it moved some heavy elements' by next to nothing, and Bi's in Bi₂Se₃ by over half.", "We haven't compared a gradient at Pb with measurement, so the known error doesn't cover it.", "The remaining notes are on the crystal's structure and ground state.", "The gap in r²SCAN is typically 20 to 30% too narrow, by our tests."], "caution": "Some of these results are doubtful; see the notes after them.", "values": {"sites": {"Ca": {"Vzz_1e21_V_per_m2": 5.94, "asymmetry": 0.53, "isotope": "43Ca", "quadrupole_coupling_size_MHz": 5.86, "highest_NQR_line_MHz": 1.22}, "Pb": {"Vzz_1e21_V_per_m2": -30.9, "asymmetry": 0.21}, "Ge": {"Vzz_1e21_V_per_m2": 2.75, "asymmetry": 0.84, "isotope": "73Ge", "quadrupole_coupling_size_MHz": 13.0, "highest_NQR_line_MHz": 2.04}, "O1": {"Vzz_1e21_V_per_m2": 12.2, "asymmetry": 0.88, "Vzz_axis": "along c", "isotope": "17O", "quadrupole_coupling_size_MHz": 7.55, "highest_NQR_line_MHz": 2.04}, "O2": {"Vzz_1e21_V_per_m2": 8.95, "asymmetry": 0.51, "Vzz_axis": "at 18° to its shortest bond (to Ge)", "isotope": "17O", "quadrupole_coupling_size_MHz": 5.54, "highest_NQR_line_MHz": 1.59}, "O3": {"Vzz_1e21_V_per_m2": 9.4, "asymmetry": 0.47, "Vzz_axis": "at 15° to its shortest bond (to Ge)", "isotope": "17O", "quadrupole_coupling_size_MHz": 5.82, "highest_NQR_line_MHz": 1.68}}}, "structure": {"cell": {"a": 6.892, "b": 9.325, "c": 7.376, "beta": 112.95}, "sites": [["Ca", "4e", 0, 0.3401, 0.25], ["Pb", "4a", 0, 0, 0], ["Ge", "4e", 0, 0.6804, 0.25], ["O", "4e", 0, 0.0977, 0.25], ["O", "8f", 0.1241, 0.2127, 0.63], ["O", "8f", 0.168, 0.4401, 0.9258]], "relaxed_in": "r²SCAN", "starting_structure": "a calculated one from the Alexandria database"}, "ground_state": {"method": "r²SCAN", "program": "dft", "energy_above_hull_meV_per_atom": 3, "magnetic_order": "none"}, "notes_on_the_results": {"notes": ["By Löwdin's projections, O1's p orbital along the axis of Vzz holds 1.46 electrons, and the two across it 1.77 each on average; O2's p orbital along the axis of Vzz holds 1.53 electrons, and the two across it 1.76 each on average; O3's p orbital along the axis of Vzz holds 1.52 electrons, and the two across it 1.77 each on average. These counts move charge from anions to cations, so they compare only between sites with like neighbours, and to about 0.03 electron. In our tests such counts followed large changes of a gradient, but not always those of about 10%.", "Where the asymmetry is near 1, Vzz's sign and axis say little."]}, "run_times": {"this_property": ["r²SCAN single point with electric field gradients (16 atoms, 175 k-points): 10 s on 16 vCPUs (Intel Xeon).", "r²SCAN single point (16 atoms, 175 k-points): 9 s on 16 vCPUs (AMD EPYC).", "Together these used 5.1 vCPU-minutes."]}}